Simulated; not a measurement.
{"formula": "Ba8Sr3CaW4O24", "space_group": "P-1", "property": "orbital make-up of the electronic states", "method": {"name": "r²SCAN, with Löwdin's projections of the states", "program": "our DFT code", "known_error": "In our tests on 61 crystals, our DFT code and VASP agreed within 0.05 eV on a centre and 1 point on a share nine times in ten, but another choice of orbitals often changes a share by 10 to 60% of itself, and typically moves a centre by 0.1 eV, or by 0.3 for an early metal's d and 0.7 for a metal's p."}, "notes": ["Our DFT code projects the states on free atoms' orbitals, made orthogonal by Löwdin's method, and our own script averages over energy, so counts and shares are approximate.", "A shell's centre is the mean energy of the middle 80% of its filled states, over all its element's atoms, and its marks are the means around their 10% and 90% points. Its count includes its share of the bonds, so a formally empty shell has one too.", "What a shell has below the lowest energy that is counted, as in the 2s bands of N, O and F, is left out, so its count can be short.", "Energies are from the valence-band top, and states are counted down to −12 eV, or −17 for Ba 5p. A shell may have gaps between its marks, so its centre is a mean and needn't be a level. Weight in a distant band can pull a mark far out, and the centre too.", "The shares of the highest filled and the lowest empty state are means over any states that are degenerate with them. Those within 0.3 eV can differ, since a flatter band nearby can outweigh that state.", "The rest of the states lies in shells that aren't named, such as most elements' outer s, or in no orbital, as between the atoms. Most metals' empty p shells aren't projected on, so their neighbours' counts and shares take in part of that weight.", "The empty d shells of Ba, Sr and Ca are projected on for the shares, and not for the counts.", "The d shells of Ba, Sr and Ca are wide enough to take in part of the neighbours' states, so their weight in the filled states can be too high.", "These states are calculated without spin–orbit coupling, which would split Ba 5p and W 5d.", "The remaining notes are on the crystal's structure and ground state.", "In a wide-gap oxide of Ti, V, Nb, Ta, Mo or W, the gap in r²SCAN is typically 0 to 15% below the measured edge of absorption, by our tests."], "values": {"filled_shells": {"Ba 5p": {"electrons_per_atom": 5.9, "centre_eV": -10.71, "lower_mark_eV": -10.9, "upper_mark_eV": -10.1}, "W 5d": {"electrons_per_atom": 3.0, "centre_eV": -3.72, "lower_mark_eV": -4.2, "upper_mark_eV": -3.4}, "O 2p": {"electrons_per_atom": 5.1, "centre_eV": -1.7, "lower_mark_eV": -3.9, "upper_mark_eV": -0.3}}, "shares_within_0.3_eV_of_the_valence_band_top_percent": {"O 2p": 95, "Ba 5d": 2, "the rest": 2}, "shares_within_0.3_eV_of_the_conduction_band_bottom_percent": {"W 5d": 60, "O 2p": 14, "Ba 5d": 11, "Sr 4d": 9, "Ca 3d": 3, "the rest": 3}, "shares_of_the_highest_filled_state_percent": {"O 2p": 95, "Ba 5d": 2, "the rest": 3}, "shares_of_the_lowest_empty_state_percent": {"W 5d": 61, "Ba 5d": 13, "Sr 4d": 11, "O 2p": 9, "Ca 3d": 3, "the rest": 3}}, "structure": {"cell": {"a": 6, "b": 10.43, "c": 10.547, "alpha": 81.01, "beta": 73.25, "gamma": 90.01}, "sites": [["Ba", "2i", 0.0595, 0.6825, 0.8781], ["Ba", "2i", 0.187, 0.0621, 0.6302], ["Ba", "2i", 0.3183, 0.4381, 0.3659], ["Ba", "2i", 0.44, 0.8069, 0.1274], ["Sr", "1a", 0, 0, 0], ["Sr", "2i", 0.2489, 0.7508, 0.501], ["Ca", "1e", 0.5, 0.5, 0], ["W", "2i", 0.1209, 0.3778, 0.7518], ["W", "2i", 0.3769, 0.1275, 0.2473], ["O", "2i", 0.0905, 0.6714, 0.34], ["O", "2i", 0.1341, 0.1755, 0.3942], ["O", "2i", 0.1045, 0.2021, 0.8454], ["O", "2i", 0.1403, 0.553, 0.6604], ["O", "2i", 0.1475, 0.5799, 0.1089], ["O", "2i", 0.1466, 0.0821, 0.1654], ["O", "2i", 0.3258, 0.427, 0.8514], ["O", "2i", 0.3791, 0.9221, 0.8969], ["O", "2i", 0.3551, 0.9519, 0.3435], ["O", "2i", 0.403, 0.3034, 0.149], ["O", "2i", 0.3824, 0.3376, 0.6114], ["O", "2i", 0.3963, 0.827, 0.6678]], "relaxed_in": "r²SCAN", "starting_structure": "a calculated one from the Materials Project"}, "ground_state": {"method": "r²SCAN", "program": "our DFT code", "energy_above_hull_meV_per_atom": 3, "magnetic_order": "none"}, "notes_on_the_results": {"notes": ["The highest energy at which Ba 5p holds most of the states is −10.40 eV, and the next band begins 6.05 eV above that."]}, "run_times": {"this_property": ["Our DFT code, r²SCAN single point with density of states, 2 runs (40 atoms, 45 k-points, 360-point k-mesh for the density of states): 4.1 to 4.5 min each on 16 vCPUs (AMD EPYC).", "Of these, the runs added for the analysis of the shells (methods run: r²SCAN) used 72 vCPU-minutes.", "Of these, the runs added for the analysis of the band edges (methods run: r²SCAN) used 65 vCPU-minutes.", "A calculation may also rest on runs that weren't added for it."]}}